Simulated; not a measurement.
{"formula": "LaRh2Al2", "space_group": "I4/mmm", "property": "orbital make-up of the electronic states", "method": {"name": "r²SCAN, with Löwdin's projections of the states", "program": "our DFT code", "known_error": "In our tests on 61 crystals, our DFT code and VASP agreed within 0.05 eV on a centre and 1 point on a share nine times in ten, but another choice of orbitals often changes a share by 10 to 60% of itself, and typically moves a centre by 0.1 eV, or by 0.3 for an early metal's d and 0.7 for a metal's p."}, "notes": ["Our DFT code projects the states on free atoms' orbitals, made orthogonal by Löwdin's method, and our own script averages over energy, so counts and shares are approximate.", "A shell's centre is the mean energy of the middle 80% of its filled states, over all its element's atoms, and its marks are the means around their 10% and 90% points. Its count includes its share of the bonds, so a formally empty shell has one too.", "Energies are from the Fermi level, and states are counted down to −12 eV, or −17 for La 5d and Al 3p. A shell may have gaps between its marks, so its centre is a mean and needn't be a level. Weight in a distant band can pull a mark far out, and the centre too.", "Densities of states are of both spins, and are converged to about 5%, except beside narrow peaks and in dips. Those at the Fermi level are averaged over about 0.1 eV, so beside a steep edge they take in its tail.", "The rest of the states lies in shells that aren't named, such as most elements' outer s, or in no orbital, as between the atoms. Most metals' empty p shells aren't projected on, so their neighbours' counts and shares take in part of that weight.", "The d shell of La is wide enough to take in part of the neighbours' states, so its weight in the filled states and at the Fermi level can be too high.", "The f shell of La is empty in the free atom, so its count is mixed in from other states, and its weight in the filled states and at the Fermi level depends much on the projection."], "caution": "The crystal's structure or ground state is in some doubt; see the notes after the results.", "values": {"filled_shells": {"La 5d": {"electrons_per_atom": 2.0, "centre_eV": -2.59, "lower_mark_eV": -5.3, "upper_mark_eV": -0.4}, "La 4f": {"electrons_per_atom": 0.2, "centre_eV": -2.06, "lower_mark_eV": -4.0, "upper_mark_eV": -0.2}, "Rh 4d": {"electrons_per_atom": 8.5, "centre_eV": -2.69, "lower_mark_eV": -4.1, "upper_mark_eV": -1.4}, "Al 3p": {"electrons_per_atom": 1.9, "centre_eV": -3.54, "lower_mark_eV": -6.7, "upper_mark_eV": -0.7}}, "states_at_the_fermi_level_per_eV_per_atom": 0.52, "mean_states_per_eV_per_atom_in_ranges_from_the_fermi_level": {"−1.5 to 0 eV": 0.45, "−0.3 to 0 eV": 0.5, "0 to 0.3 eV": 0.57, "0 to 1.5 eV": 0.62}, "shares_at_the_fermi_level_percent": {"Rh 4d": 30, "Al 3p": 29, "La 5d": 20, "La 4f": 3, "the rest": 17}, "states_at_the_fermi_level_per_eV_per_atom_of_its_element": {"La 5d": 0.51, "La 4f": 0.088, "Rh 4d": 0.39, "Al 3p": 0.38}}, "structure": {"cell": {"a": 4.05, "c": 11.46}, "sites": [["La", "2a", 0, 0, 0], ["Rh", "4e", 0, 0, 0.379], ["Al", "4d", 0, 0.5, 0.25]], "relaxed_in": "r²SCAN", "starting_structure": "a calculated one from the Alexandria database"}, "ground_state": {"method": "r²SCAN", "program": "our DFT code", "energy_above_hull_meV_per_atom": 85, "magnetic_order": "none"}, "notes_on_the_results": {"notes": ["Within 1.5 eV of the Fermi level the density of states, per eV and atom and averaged over about 0.1 eV, is highest (0.71) at +0.80 eV. Within 1.5 eV of the Fermi level it is lowest (0.38) at −0.90 eV.", "The remaining notes are on the crystal's structure and ground state.", "Another structure of this formula, one from OQMD in space group P4/nmm, lies 42 meV per atom below the crystal."]}, "run_times": {"this_property": ["Our DFT code, r²SCAN single point with density of states (5 atoms, 9×9×9 k-mesh, 17×17×17 k-mesh for the density of states): 41 s on 4 vCPUs (Intel Xeon)."]}}